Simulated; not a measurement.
{"formula": "UIr3", "space_group": "Pm-3m", "property": "Mössbauer parameters", "of": {"nucleus": "193Ir"}, "method": {"name": "r²SCAN", "program": "dft", "known_error": "These runs use the DFT code's usual PAW data, as the ground state did."}, "notes": ["The hyperfine field rests on the calculated magnetic order, leaves out its orbital and dipolar parts, which can be as large, and isn't given as a value. It has hardly been tested at this nucleus, and may be several times off.", "Spin–orbit coupling is left out, which can move the gradients at and beside U and Ir. In our tests it moved some heavy elements' by next to nothing, and Bi's in Bi₂Se₃ by over half.", "The gradients are those of the magnetic state, whose order, uneven filling of the orbitals or slight distortion can give a site a gradient or an asymmetry that the structure's symmetry forbids.", "The remaining notes are on the crystal's structure and ground state.", "A partly filled 5f shell has several states in r²SCAN, and a calculation can end in one that is up to 0.1 eV per atom above the lowest, with another gap and another ranking of the magnetic orders. In our tests, r²SCAN's volumes for metals with moments on uranium ran from 4% too small to 7% too large.", "DFT can miss strong correlation in the 5f bands of uranium, so the real states at the Fermi level may be quite different.", "r²SCAN can give a metal moments that are too large, or that the real one lacks, and can choose the wrong order."], "caution": "The crystal's structure or ground state is in some doubt; see the notes after the results.", "structure": {"cell": {"a": 4.029}, "sites": [["U", "1a", 0, 0, 0], ["Ir", "3c", 0, 0.5, 0.5]], "relaxed_in": "r²SCAN", "starting_structure": "a measured one from the Crystallography Open Database"}, "values": {"sites": {"Ir": {"isomer_shift_mm_per_s": 0.71, "quadrupole_splitting_mm_per_s": -1.33, "Vzz_1e21_V_per_m2": -8.61, "asymmetry": 0, "Vzz_axis": "along ⟨100⟩", "contact_hyperfine_field_T": null}}}, "ground_state": {"method": "r²SCAN", "program": "dft", "energy_above_hull_meV_per_atom": 0, "magnetic_order": "ferromagnetic", "kind_of_order_is_decided_in_this_method": false}, "notes_on_the_results": {"notes": ["The parameters are for atoms at rest. Velocities are for the γ ray of 73 keV. The splitting has the sign of eQVzz, for the ground level's tabulated quadrupole moment Q of +751 mb (Stone, IAEA, INDC(NDS)-0833, 2021).", "At Ir the calculation gives a contact hyperfine field of +0.5 T, counted as positive along the crystal's net spin moment.", "By Löwdin's projections in the DFT code, Ir's d orbitals hold 7.80 electrons, and dxy + dx²−y² − (dxz + dyz)/2 − dz² is 0.00, with z along the axis of Vzz. These counts move charge from anions to cations, so they compare only between sites with like neighbours, and to about 0.03 electron. A positive imbalance makes Vzz more positive, but uneven p orbitals, which aren't counted, often outweigh it.", "The isomer shift is against Ir metal, from the density at the nucleus by a straight line that is fitted to the measured shifts of 7 sites. So few sites make the known error itself unsure, and five of them are complex ions, which we calculated in salts of our own choice.", "The remaining notes are on the crystal's structure and ground state.", "The ground state's moments on uranium are the spins alone, without the orbital moments that spin–orbit coupling brings. The real moments on uranium, and their order, may be quite different, and in many such metals they vanish.", "The magnetic order is undecided, since the lowest states are too close to rank with confidence.", "Spin–orbit coupling takes the ground state's largest spin moment from 0.80 to 0.42 μB."]}, "run_times": {"this_property": ["r²SCAN single point with electric field gradients (4 atoms, 16,384 k-points, spin-polarised): 3.4 min on 4 vCPUs (Intel Xeon).", "r²SCAN single point with electric field gradients on a coarser k-mesh as a check (4 atoms, 6,912 k-points, spin-polarised): 67 s on 4 vCPUs (Intel Xeon).", "r²SCAN single point (4 atoms, 3,456 k-points, spin-polarised): 57 s on 4 vCPUs (AMD EPYC).", "Together these used 22 vCPU-minutes."]}}